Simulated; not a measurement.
{"material": "amorphous Al₆₄Si₂₉Mg₇ oxide", "family": "silicate glasses and oxynitrides", "design": {"base": "Al", "second": "Mg", "second_percent": 7, "third": "Si", "third_percent": 29, "fourth": null, "fourth_percent": 0, "nitrogen": 0}, "nominal_atomic_percent": {"Al": 24.52, "Mg": 2.68, "O": 61.69, "Si": 11.11}, "method": "One cell of this glass, which learned potentials quenched from the melt and DFT then relaxed. One cell's values scatter about the glass's. Springs kept the hot anions from pairing. So fast a quench leaves more disorder than a real glass has, and the composition may really crystallise or unmix. VASP then calculated the cells in r²SCAN+rVV10 at one k-point, without spin. A learned potential proposes how the ions follow a strain or a field, and directions in which it slides are pinned. That can leave one cell's modulus a fifth too high. The moduli are Voigt's averages, an upper bound. Neighbours are counted within 1.32 times the cation's usual distance to its three nearest anions, and their means are over the cations. The mean bond length averages each kind of bond's median. The formation energy is from the elements' crystals and molecules, with no correction. The electrons' responses are plain r²SCAN's. The spectrum is of independent electrons on a finer mesh, with the empty bands raised by HSE06's shift. Tauc's line is fitted where α is 30,000 to 200,000 per cm, and no gap is given where it ends well below the cells' lowest transitions. The index is at 633 nm, from ε∞ in a finite field, with that spectrum's dispersion.", "check_against_measurements": {"summary": "Against measurements on dense films and bulk glasses of oxides and oxynitrides, this method's mean error, and its root-mean-square error in a change, were: density 1% low and 5% (45 cases); Young's modulus 18% low and 21% (29 cases); index 1% high and 3% (34 cases); dielectric constant κ 3% low and 37% (76 cases); Tauc gap 13% low and 23% (31 cases, and 1 with no value). Over amorphous materials of all sorts, they were 1% high and 2% for 50 bond lengths, and 1% high and 13% for 53 coordination numbers. No formation energy or thermal conductivity was compared.", "properties": {"density": {"bar": "met", "least_change_taken_as_resolved": "12%"}, "Young's modulus": {"bar": "missed, with an error in a change of 21% (23% among films), against a bar of 11% and 64% for predicting no change", "least_change_taken_as_resolved": "26%"}, "refractive index": {"bar": "missed, with an error in a change of 4.1% among films, against a bar of 3.5% and 19% for predicting no change", "least_change_taken_as_resolved": "7%"}, "dielectric constant κ": {"bar": "missed, with an error in a change of 37% (45% among films), against a bar of 15% and 90% for predicting no change", "least_change_taken_as_resolved": "57%"}, "Tauc gap": {"bar": "missed, with an error in a change of 23%, against a bar of 9% and 39% for predicting no change", "least_change_taken_as_resolved": "26%"}, "mean bond length": {"bar": "missed, with an error in a change of 2.7% among films, against a bar of 2% and 22% for predicting no change", "least_change_taken_as_resolved": "4%"}, "mean coordination number": {"bar": "missed, with an error in a change of 13% (15% among films), against a bar of 10% and 69% for predicting no change", "least_change_taken_as_resolved": "17%"}}}, "atoms_in_the_cell": {"Al": 24, "Mg": 3, "O": 61, "Si": 11}, "density_g_per_cm3": 2.951, "youngs_modulus_gpa": 121.653, "mean_coordination": 4.395, "mean_bond_length_angstrom": 1.775, "formation_energy_ev_per_atom": -3.101, "static_dielectric_constant": 7.021, "refractive_index": 1.628, "tauc_gap_ev": 5.633, "bulk_modulus_gpa": 82.004, "shear_modulus_gpa": 48.554, "electronic_dielectric_constant": 2.615, "hse06_gap_between_levels_at_gamma_ev": 5.813, "failures": [], "structure_from_the_learned_potential": {"cubic_cell_side_angstrom": 10.423, "positions_angstrom": {"Al": [[9.598, 9.63, 0.497], [7.142, 5.063, 6.384], [7.386, 7.263, 1.353], [9.559, 3.05, 5.663], [7.811, 6.29, 4.084], [3.71, 0.93, 0.241], [5.531, 5.703, 8.357], [4.442, 8.833, 8.951], [1.941, 8.97, 1.021], [0.003, 1.759, 9.328], [9.486, 0.67, 7.203], [4.504, 6.93, 5.658], [3.495, 6.493, 10.168], [7.271, 2.178, 1.616], [5.881, 3.714, 3.888], [2.353, 6.686, 2.878], [6.452, 9.565, 6.209], [5.713, 1.154, 4.487], [0.87, 9.34, 3.722], [1.238, 4.685, 8.483], [4.861, 2.196, 6.83], [0.032, 7.074, 0.468], [0.232, 1.18, 2.133], [1.724, 9.633, 8.959]], "Mg": [[7.686, 3.296, 8.39], [3.295, 10.4, 6.161], [1.243, 4.249, 0.771]], "O": [[5.09, 10.316, 9.986], [9.965, 0.987, 0.424], [7.131, 10.417, 4.615], [9.08, 1.167, 2.988], [6.884, 4.934, 4.601], [8.916, 1.822, 8.406], [8.114, 3.579, 6.437], [2.921, 7.242, 6.319], [3.046, 8.314, 10.138], [7.975, 9.74, 9.714], [7.125, 0.436, 1.349], [8.226, 9.782, 7.034], [0.493, 0.31, 8.219], [2.825, 9.165, 2.601], [5.355, 5.652, 6.568], [9.994, 5.374, 0.554], [3.916, 6.56, 1.522], [7.374, 5.685, 0.645], [4.733, 4.838, 9.701], [5.646, 2.926, 8.179], [6.196, 8.889, 8.033], [0.95, 2.815, 2.168], [2.4, 4.374, 7.207], [1.975, 5.644, 9.818], [6.378, 2.783, 0.163], [8.415, 6.43, 5.871], [5.637, 8.225, 5.518], [0.376, 9.689, 1.919], [8.663, 7.543, 8.292], [10.185, 5.425, 7.811], [6.252, 8.366, 0.631], [3.737, 2.465, 9.938], [0.447, 8.648, 9.926], [1.765, 5.027, 2.718], [8.498, 3.428, 1.616], [2.165, 0.151, 0.022], [9.237, 1.245, 5.541], [1.561, 0.701, 3.448], [5.16, 4.583, 2.61], [9.592, 9.354, 4.303], [7.183, 5.197, 8.18], [3.193, 9.621, 7.954], [5.292, 2.798, 5.253], [1.29, 7.484, 4.134], [10.168, 3.897, 4.288], [0.822, 3.264, 9.497], [8.808, 5.955, 2.74], [5.447, 0.577, 6.418], [3.97, 6.55, 3.948], [3.855, 1.13, 1.935], [1.719, 9.481, 5.428], [6.42, 2.205, 3.178], [0.281, 7.668, 6.631], [0.547, 2.664, 6.651], [6.434, 6.98, 2.92], [1.385, 7.328, 1.528], [8.963, 8.007, 0.994], [3.129, 1.906, 6.717], [2.239, 3.316, 4.677], [4.128, 0.345, 4.325], [4.639, 7.085, 8.885]], "Si": [[8.735, 0.276, 4.276], [9.511, 6.7, 7.139], [8.628, 4.992, 1.395], [2.073, 3.091, 6.298], [5.102, 3.254, 9.731], [1.159, 3.752, 3.522], [7.785, 8.878, 8.329], [4.977, 6.159, 2.691], [6.529, 9.889, 0.274], [1.603, 7.879, 5.716], [3.123, 0.291, 3.067]]}}, "structure_relaxed_by_dft": {"cubic_cell_side_angstrom": 10.411, "positions_angstrom": {"Al": [[9.577, 9.621, 0.498], [7.126, 5.058, 6.369], [7.36, 7.261, 1.326], [9.544, 3.043, 5.643], [7.791, 6.309, 4.082], [3.701, 0.943, 0.236], [5.533, 5.695, 8.354], [4.439, 8.823, 8.936], [1.941, 8.96, 1.022], [10.409, 1.757, 9.319], [9.482, 0.669, 7.186], [4.512, 6.91, 5.652], [3.499, 6.486, 10.151], [7.278, 2.157, 1.643], [5.867, 3.71, 3.892], [2.352, 6.68, 2.872], [6.454, 9.545, 6.194], [5.705, 1.154, 4.503], [0.866, 9.327, 3.713], [1.232, 4.677, 8.475], [4.864, 2.195, 6.843], [0.022, 7.073, 0.481], [0.23, 1.178, 2.123], [1.721, 9.614, 8.948]], "Mg": [[7.697, 3.305, 8.356], [3.281, 10.399, 6.162], [1.267, 4.244, 0.767]], "O": [[5.08, 10.322, 9.961], [9.941, 0.986, 0.422], [7.116, 10.399, 4.605], [9.06, 1.168, 2.973], [6.848, 4.96, 4.59], [8.906, 1.822, 8.387], [8.089, 3.571, 6.399], [2.936, 7.253, 6.311], [3.04, 8.305, 10.123], [7.965, 9.735, 9.701], [7.122, 0.415, 1.364], [8.219, 9.771, 7.02], [0.489, 0.304, 8.216], [2.819, 9.156, 2.606], [5.337, 5.629, 6.571], [9.994, 5.371, 0.563], [3.903, 6.559, 1.518], [7.372, 5.678, 0.634], [4.744, 4.842, 9.712], [5.655, 2.921, 8.195], [6.185, 8.886, 8.02], [0.96, 2.806, 2.153], [2.388, 4.377, 7.191], [1.986, 5.63, 9.797], [6.341, 2.75, 0.218], [8.407, 6.426, 5.861], [5.686, 8.174, 5.503], [0.379, 9.681, 1.912], [8.663, 7.538, 8.285], [10.165, 5.398, 7.79], [6.224, 8.356, 0.599], [3.712, 2.48, 9.923], [0.441, 8.636, 9.92], [1.778, 5.019, 2.71], [8.493, 3.42, 1.612], [2.159, 0.15, 0.026], [9.22, 1.239, 5.526], [1.552, 0.705, 3.446], [5.147, 4.57, 2.603], [9.571, 9.333, 4.284], [7.188, 5.203, 8.164], [3.188, 9.613, 7.943], [5.281, 2.803, 5.264], [1.297, 7.479, 4.13], [10.163, 3.888, 4.271], [0.816, 3.261, 9.487], [8.796, 5.942, 2.75], [5.451, 0.576, 6.414], [3.968, 6.538, 3.946], [3.856, 1.132, 1.931], [1.705, 9.481, 5.425], [6.419, 2.199, 3.198], [0.289, 7.656, 6.633], [0.544, 2.646, 6.629], [6.425, 6.979, 2.894], [1.38, 7.323, 1.53], [8.939, 8.006, 1.003], [3.13, 1.906, 6.728], [2.251, 3.302, 4.666], [4.115, 0.35, 4.333], [4.638, 7.078, 8.867]], "Si": [[8.716, 0.273, 4.263], [9.499, 6.687, 7.13], [8.623, 4.986, 1.4], [2.072, 3.084, 6.289], [5.097, 3.252, 9.746], [1.17, 3.742, 3.51], [7.776, 8.867, 8.317], [4.968, 6.15, 2.683], [6.515, 9.886, 0.266], [1.607, 7.876, 5.713], [3.118, 0.3, 3.068]]}}, "run_times": ["melt and quench on the learned potential PET-MAD-S 1.6 (with VASP's single points, to correct its pressure), 6 runs (97 to 99 atoms): 4,395 to 5,677 s each on 4 vCPUs (AMD EPYC).", "r²SCAN+rVV10 relaxation in VASP, 6 runs (97 to 99 atoms): 194 to 323 s each on 16 vCPUs (AMD EPYC, Intel Xeon).", "r²SCAN response to a field in VASP, 4 runs (97 to 99 atoms): 561 to 1,141 s each on 16 vCPUs (AMD EPYC).", "r²SCAN+rVV10 force constants in VASP, 4 runs (97 to 99 atoms): 345 to 651 s each on 16 vCPUs (AMD EPYC).", "r²SCAN+rVV10 elastic constants in VASP, 6 runs (97 to 99 atoms): 570 to 1,417 s each on 16 vCPUs (AMD EPYC, Intel Xeon).", "HSE06 levels in VASP, 4 runs (97 to 99 atoms): 108 to 166 s each on 16 vCPUs (AMD EPYC).", "r²SCAN optical spectrum in VASP, 4 runs (97 to 99 atoms): 327 to 593 s each on 16 vCPUs (AMD EPYC, Intel Xeon)."]}